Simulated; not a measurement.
{"formula": "Cu12Zn3Ga", "space_group": "P4/mmm", "property": "optical response and colour of a metal", "method": {"name": "r²SCAN", "program": "dft", "known_error": "In our tests on 21 metals, its reflectance near 633 nm missed the measured one by 4 percentage points in the median, but by 19 to 28 in copper, TiN and AuAl₂, and in an earlier test by 38 in VN."}, "notes": ["The spectrum is that of independent particles, without local fields or spin–orbit coupling. The free electrons' damping isn't calculated, but taken as 0.1 eV. The transitions between bands are smeared by 0.1 eV, and their lifetimes, which would smooth peaks and dips, are left out.", "A reflectance is a flat surface's at normal incidence, and the colour is that of its mirror reflection in daylight. They and ε are means over polarisations. The film is free-standing and has that mean ε, and the sunlight is AM1.5G. The sphere is far smaller than the wavelength, and a value for a range is a mean over photon energy.", "r²SCAN puts the filled d bands of Cu too high, so any transitions from them begin too low, in a true metal by some tenths of an eV.", "The lowest plasmon is taken as the first energy at which ε₁ rises through zero with an ε₂ under 2, or under 5 if that zero is sharp. The strongest peak of energy loss can lie far higher. Over 8 eV ε₁ often grazes zero, so the plasmon can be many eV wide, and another zero could have counted. Its energy hasn't been tested against measurement."], "values": {"unscreened_plasma_energy_of_free_electrons_eV": 8.14, "least_unscreened_plasma_energy_over_polarisations_eV": 7.86, "polarisation_of_plasmon_and_onset": "none, as they are those of the mean ε", "lowest_plasmon_eV": 10.82, "interband_onset_eV": null, "reflectance_percent": {"450 nm": 50, "550 nm": 67, "633 nm": 86, "650 nm": 89}, "permittivity_at_633_nm": {"ε1": -13, "ε2": 4.0}, "interband_ε2": {"0.5 eV": 64, "0.75 eV": 19, "1 eV": 7.9, "1.25 eV": 4.2, "1.5 eV": 2.7, "2 eV": 3.6, "3 eV": 8.6, "5 eV": 6.2}, "plasmonic_quality_−ε1/ε2_at_633_nm": 3.2, "colour_CIELAB": {"L*": 87, "a*": 5, "b*": 16, "C*": 17}, "sunlight_absorbed_by_an_opaque_piece_percent": 18, "daylight_through_a_10_nm_film_percent": 46, "width_of_hyperbolic_range_eV": 0.0, "absorption_of_a_small_sphere_in_water_um2_per_um3": {"400 to 700 nm": 27, "700 to 1350 nm": 0.74}, "mean_interband_ε2_from_800_to_2500_nm": 14}, "structure": {"cell": {"a": 3.635, "c": 14.487}, "sites": [["Cu", "1a", 0, 0, 0], ["Cu", "1b", 0, 0, 0.5], ["Cu", "2g", 0, 0, 0.249], ["Cu", "4i", 0, 0.5, 0.1244], ["Cu", "4i", 0, 0.5, 0.3741], ["Zn", "1c", 0.5, 0.5, 0], ["Zn", "2h", 0.5, 0.5, 0.2488], ["Ga", "1d", 0.5, 0.5, 0.5]], "relaxed_in": "r²SCAN", "starting_structure": "a calculated one from the Alexandria database"}, "ground_state": {"method": "r²SCAN", "program": "dft", "energy_above_hull_meV_per_atom": 4, "magnetic_order": "none"}, "notes_on_the_results": {"notes": ["The free electrons' plasma energy is 8.14 eV (8.3 across c and 7.9 along c). With the transitions between bands, the lowest plasmon lies at 10.82 eV, where the mean ε₁ rises through zero and ε₂, with the free electrons' part, is 1.8.", "Up to 8 eV, the mean ε₂ of the transitions between bands has a local peak of 8.6 at 3.0 eV. It is already over 1 at 0.3 eV, the lowest energy that is looked at, so no onset is given. A clear window, in which it stays under 1 just above the plasmon, is looked for only where the plasmon lies under 5 eV.", "The absorption of a small sphere of it in water has no strong, clear peak between 0.5 and 5 eV, but rises to 83 μm² per μm³ by 5 eV. The sphere's plasmon needs ε₁ near −3.5 and a small ε₂."]}, "run_times": {"this_property": ["r²SCAN single point with independent-particle optics (16 atoms, 288 k-points, 206 bands, k·p interpolation between the k-points): 4.2 min on 4 vCPUs (Intel Xeon)."]}}